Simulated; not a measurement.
{"formula": "VIr", "space_group": "Cmmm", "property": "relaxed structure and ground state", "method": {"name": "vdW-DF3-opt2", "program": "VASP 6.6.1", "in_general": "The crystal is relaxed with density functional theory in VASP, a plane-wave PAW code, using vdW-DF3-opt2, a nonlocal van der Waals functional, with spin. DFT starts from a learned potential's guess (PET-MAD or PET-OMat) where that lies near the starting structure, and from the starting structure too where the guess goes far. A few collinear magnetic orders are tried wherever a moment survives, and the relaxation keeps the starting symmetry unless such an order lowers it. All this is at 0 K, for perfectly ordered crystals, without zero-point energy, spin–orbit coupling or a Hubbard U. VASP gives the energies, forces and stresses, and our own optimiser moves the atoms and the cell, with the stress corrected for the finite cutoff."}, "values": {"volume_Å3_per_atom": 13.57, "density_g_per_cm3": 14.88, "formation_energy_eV_per_atom": -0.535, "band_gap_eV": 0.0, "magnetic_order": "none"}, "structure": {"cell": {"a": 5.787, "b": 6.71, "c": 2.795}, "sites": [["V", "4g", 0.2035, 0, 0], ["Ir", "4j", 0, 0.2843, 0.5]], "relaxed_in": "vdW-DF3-opt2", "starting_structure": "a measured one from the Crystallography Open Database", "before_relaxation": {"space_group": "Cmmm", "cell": {"a": 5.791, "b": 6.756, "c": 2.796}, "sites": [["V", "4g", 0.22, 0, 0], ["Ir", "4j", 0, 0.28, 0.5]]}}, "measured": ["Measured at an unlisted temperature: a = 5.791 Å, b = 6.756 Å and c = 2.796 Å (Giessen and Grant, Acta Crystallographica 18, 1080, 1965; COD 2310206). The relaxed volume is 0.8% smaller. In the measured cell, the relaxed fractional coordinates put every atom within 0.10 Å of its measured place."], "notes_on_the_results": {"notes": ["Relaxed VIr: space group Cmmm, 4 atoms in the primitive cell, 13.57 Å³ per atom, 14.88 g/cm³", "Neighbours: V has 3 V (1 at 2.36 and 2 at 2.80 Å) and 8 Ir at 2.64 Å. Ir has 8 V at 2.64 Å and 5 Ir (2 at 2.80, 1 at 2.90 and 2 at 2.93 Å).", "Formation energy: −0.535 eV per atom, from bcc V (space group Im-3m) and fcc Ir (space group Fm-3m).", "Magnetism: no moments. No lower state came from starting with parallel or opposed spins.", "Band gap (vdW-DF3-opt2): none, so it is a metal. The density of states at the Fermi level, averaged over about 0.1 eV, is 0.62 per eV per atom."]}, "run_times": {"this_calculation": ["VASP, vdW-DF3-opt2 single point, 11 runs (light settings): from 26 s (4 atoms, 80 k-points, spin-polarised) to 2.0 min (8 atoms, 6×6×6 k-mesh, spin-polarised) on 16 vCPUs, summing to 11 min.", "The learned potential PET-OMat, finite-difference Hessian to precondition DFT's relaxation, 2 runs (4 atoms): 8 to 12 s each on 4 vCPUs (AMD EPYC).", "VASP, vdW-DF3-opt2 relaxation, 2 runs (4 atoms, 3 steps): 90 s (350 k-points) and 4.1 min (1,944 k-points) on 16 vCPUs (Intel Xeon).", "VASP, vdW-DF3-opt2 single point with band energies (4 atoms, 784 k-points, bands at 347 k-points): 93 s on 16 vCPUs (AMD EPYC).", "Together these used 5.0 vCPU-hours."]}}